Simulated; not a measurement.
{"formula": "CaY2O4", "space_group": "Fd-3m", "property": "surface energy and band edges", "of": {"face": "(3 1 1)", "termination": "half a plane of Y, with 3 O at 0.64 Å beneath it as cut"}, "method": {"name": "r²SCAN on a slab, with HSE06 for the band edges that are marked so", "program": "dft", "known_error": "In our tests on ten faces, ionisation energies were on average 0.4 eV off in HSE06 and 0.8 in r²SCAN, and up to 1.1 and 1.7 too low (MgO), and seven faces' affinities 0.3 and 0.4 eV off on average, and up to 0.9 and 1.2; the surface energy is untested."}, "notes": ["The band edges are the crystal's own, and leave out the face's states in the gap.", "The cut leaves half of one plane on each side, and a face that ends in a whole plane can have very different values.", "The cut breaks 11.8 Y–O (2.28 Å) and 2.6 Ca–O (2.29 Å) bonds per nm², for the two new faces together.", "The slab is bare and stoichiometric. A learned potential (PET-OMat) chose its cut and starting positions, from which r²SCAN relaxed it, with its middle held. A reconstruction may have been missed.", "The remaining notes are on the crystal's structure and ground state.", "The gap in r²SCAN is typically 20 to 30% too narrow, by our tests."], "caution": "Some of these results are doubtful; see the notes after them.", "values": {"surface_energy_J_per_m2": 1.38, "ionisation_energy_eV": 5.12, "electron_affinity_eV": 0.32, "ionisation_energy_hse06_eV": 5.77, "electron_affinity_hse06_eV": -0.03, "gap_at_face_eV": 1.91, "filled_surface_states_above_valence_top_eV": 1.2, "empty_surface_states_below_conduction_bottom_eV": 1.69, "tensile_surface_stress_averaged_over_directions_N_per_m": 0.6, "outer_atoms_move_out_from_slab_middle_A": {"Y": -0.05}}, "structure": {"origin_choice": 2, "cell": {"a": 9.6}, "sites": [["Ca", "8a", 0.125, 0.125, 0.125], ["Y", "16d", 0.5, 0.5, 0.5], ["O", "32e", 0.263, 0.263, 0.263]], "relaxed_in": "r²SCAN", "starting_structure": "a calculated one from the Materials Project", "slab": {"atoms": 168, "thickness_A": 17.4, "surface_cell": {"a": 11.76, "b": 13.58, "gamma": 73.2}}}, "ground_state": {"method": "r²SCAN", "program": "dft", "energy_above_hull_meV_per_atom": 57, "magnetic_order": "none"}, "notes_on_the_results": {"notes": ["Relaxing forms new Ca–O bonds of 2.43 Å in place of severed ones.", "It moves O atoms by up to 1.2 Å, so the values are of a face that has rearranged, and may no longer end as it was cut."]}, "run_times": {"this_property": ["The learned potential PET-OMat, first guess at the structure, which DFT may not use (14 atoms): 9 s on 4 vCPUs (AMD EPYC).", "The learned potential PET-OMat, screening and relaxations of candidate slabs, 3 runs (at most 128 atoms): from 3.0 min (1 face) to 5.7 min (7 faces) on 16 vCPUs, summing to 13 min.", "r²SCAN single point, 9 runs (cell with vacuum): from 15 s (84 atoms, 2 k-points) to 96 s (168 atoms, 4 k-points) on 16 vCPUs (AMD EPYC), summing to 7.2 min.", "r²SCAN single point, 3 runs (28 atoms): from 21 s (30 k-points) to 47 s (36 k-points) on 4 vCPUs (Intel Xeon), summing to 99 s.", "r²SCAN single point (84 atoms, 6 k-points, cell with vacuum): 33 s on 16 vCPUs (AMD EPYC).", "r²SCAN relaxation in a fixed cell (84 atoms, 6 k-points, cell with vacuum, 6 steps): 53 s on 16 vCPUs (AMD EPYC).", "r²SCAN relaxation in a fixed cell, 5 runs (cell with vacuum): from 32 s (56 atoms, 6 k-points, 7 steps) to 2.2 min (168 atoms, 4 k-points, 6 steps) on 16 vCPUs (AMD EPYC), summing to 7.1 min.", "r²SCAN single point with band energies, 3 runs (cell with vacuum): from 68 s (84 atoms, 6 k-points, bands at 14 k-points) to 3.6 min (168 atoms, 4 k-points, bands at 14 k-points) on 16 vCPUs (AMD EPYC), summing to 8.0 min.", "r²SCAN single point with band energies (14 atoms, 3×3×3 k-mesh, bands at 1 k-point): 5 s on 4 vCPUs (AMD EPYC).", "HSE06 single point with band energies (14 atoms, 3×3×3 k-mesh, bands at 2 k-points): 13 s on 16 vCPUs (AMD EPYC).", "HSE06 single point, 3 runs (cell with vacuum): from 73 s (84 atoms, 2 k-points) to 2.5 min (112 atoms, 2 k-points) on 16 vCPUs (AMD EPYC), summing to 4.9 min.", "Together these used 11 vCPU-hours.", "These runs were for 3 cuts of its faces together."]}}